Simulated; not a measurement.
{"formula": "C13H10Br2N2O", "space_group": "C2/c", "property": "spin–orbit splittings at the band edges", "method": {"name": "r²SCAN with spin–orbit coupling", "program": "dft", "known_error": "In our tests on 11 semiconductors with no atom heavier than tellurium, r²SCAN's split-off energies were typically 5% under the measured ones (in Carrier and Wei, arXiv:cond-mat/0403409), while its gaps are usually too narrow, and its spin splittings have had only one test against measurement (Sakano et al., arXiv:1205.3005)."}, "notes": ["The bands, and so the gap, were made self-consistent with spin–orbit coupling, with no atom moved.", "The crystal has an inversion, which with time reversal keeps every level twofold, so no band's spins are split.", "Coordinates of k are in the reciprocal axes of the conventional cell.", "The remaining notes are on the crystal's structure and ground state.", "In a crystal of molecules, the gap in r²SCAN+rVV10 was typically 35 to 45% narrower than by G₀W₀ in our tests."], "values": {"r²SCAN_gap_without_the_coupling_eV": 3.57, "r²SCAN_gap_with_the_coupling_eV": 3.56, "valence_top_at": "near k = (0.87, 0.46, −0.33)", "conduction_bottom_at": "Γ", "valence_spin_splitting_meV": 0, "valence_spin_splitting_coefficient_α_eV_Å": 0, "conduction_spin_splitting_meV": 0, "conduction_spin_splitting_coefficient_α_eV_Å": 0}, "structure": {"cell": {"a": 27.844, "b": 4.593, "c": 9.556, "beta": 93.68}, "sites": [["C", "4e", 0, 0.1422, 0.25], ["C", "8f", 0.0679, 0.3248, 0.4972], ["C", "8f", 0.0742, 0.1042, 0.3998], ["C", "8f", 0.1073, 0.4401, 0.5747], ["C", "8f", 0.1203, -0.0045, 0.3834], ["C", "8f", 0.1529, 0.3294, 0.556], ["C", "8f", 0.1598, 0.1065, 0.4617], ["H", "8f", 0.0353, 0.2367, 0.8011], ["H", "8f", 0.0323, 0.4034, 0.5152], ["H", "8f", 0.1024, 0.3877, 0.15], ["H", "8f", 0.1253, 0.1775, 0.8088], ["H", "8f", 0.1954, 0.0211, 0.4483], ["O", "4e", 0, 0.4122, 0.25], ["N", "8f", 0.0349, 0.0188, 0.8209], ["Br", "8f", 0.2066, 0.4834, 0.6645]], "relaxed_in": "r²SCAN+rVV10", "starting_structure": "a measured one from the Crystallography Open Database"}, "ground_state": {"method": "r²SCAN+rVV10", "program": "dft", "energy_above_hull_meV_per_atom": 281, "magnetic_order": "none"}, "notes_on_the_results": {"notes": ["Without the coupling, neither edge is a threefold level that lies clear of the other bands, so no split-off energy is given.", "The remaining notes are on the crystal's structure and ground state.", "Its volume ends 6% smaller than in the measured structure from which it began. The calculation leaves out thermal and zero-point expansion."]}, "run_times": {"this_property": ["r²SCAN single point, 2 runs (56 atoms): 5 s (25 k-points) and 8 s (60 k-points) on 16 vCPUs (AMD EPYC).", "r²SCAN single point with band energies, 2 runs (56 atoms, 25 k-points): 18 s (bands at 21 k-points) and 29 s (bands at 61 k-points) on 16 vCPUs (Intel Xeon).", "r²SCAN+SOC single point with band energies (56 atoms, 25 k-points, with a search for the band edges over many further k-points): 28 s on 16 vCPUs (Intel Xeon).", "Together these used 23 vCPU-minutes."]}}